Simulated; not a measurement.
{"formula": "Y2CoS", "space_group": "Cmcm", "property": "magnetic moments under pressure", "method": {"name": "r²SCAN, from cells of slightly less and more volume with the shape and atoms relaxed, at 0 K", "program": "dft", "known_error": "In our tests of r²SCAN on three strongly magnetic metals, the net moment's fall with pressure was within 12% of the measured one in two of them, but three times too small in YFe₂, and in 29 crystals whose d ln m/d ln V was 1 or more, another meta-GGA found no magnetic order in half, and typically differed by a factor of two in the rest."}, "notes": ["The remaining notes are on the crystal's structure and ground state.", "r²SCAN can give a metal moments that are too large, or that the real one lacks, and can choose the wrong order."], "values": {"log_moment_slope_with_log_volume": 0.91, "hydrostatic_bulk_modulus_GPa": 80.3}, "structure": {"cell": {"a": 3.949, "b": 22.398, "c": 3.87}, "sites": [["Y", "4c", 0, 0.0679, 0.25], ["Y", "4c", 0, 0.3139, 0.25], ["Co", "4c", 0, 0.4747, 0.25], ["S", "4c", 0, 0.1921, 0.25]], "relaxed_in": "r²SCAN", "starting_structure": "a calculated one from the Alexandria database"}, "ground_state": {"method": "r²SCAN", "program": "dft", "energy_above_hull_meV_per_atom": 0, "magnetic_order": "antiferromagnetic"}, "notes_on_the_results": {"notes": ["With 2% less and more volume (steps of 0.02 in ln V), and the shape and atoms relaxed, in the same magnetic order, the pressure changes by +1.68 and −1.54 GPa, which is a bulk modulus of 80.3 GPa. Each 1% of volume changes a by 0.28%, b by 0.44% and c by 0.29%.", "The integral of the spin density's size, which is 0.56 μB per atom, changes by −1.86% when squeezed and by +1.77% when stretched, so d ln m/d ln V is 0.91."]}, "run_times": {"this_property": ["r²SCAN relaxation in a fixed cell, 7 runs (16 atoms, 294 k-points, spin-polarised): from 50 s (3 steps) to 67 s (4 steps) on 16 vCPUs (AMD EPYC), summing to 6.7 min."]}}